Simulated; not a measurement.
{"formula": "C12H14N2OS", "space_group": "P-1", "property": "effective masses", "method": {"name": "r²SCAN+rVV10 without spin–orbit coupling or phonons, as the bare bands' conductivity masses, averaged over each edge's carriers at 300 K", "program": "The DFT code and BoltzTraP2 26.3.1"}, "notes": ["A carrier's mass is the harmonic mean over directions.", "The distance to the next band is the least at one k-point, among the states within 0.1 eV of the edge.", "A density-of-states mass gives the effective density of states at 300 K, and can lie under the conductivity mass where a band isn't parabolic.", "Coordinates of k are in the reciprocal axes of the conventional cell.", "The remaining notes are on the crystal's structure and ground state.", "In a crystal of molecules, the gap in r²SCAN+rVV10 was typically 35 to 45% narrower than by G₀W₀ in our tests."], "structure": {"cell": {"a": 7.263, "b": 8.921, "c": 9.35, "alpha": 111.36, "beta": 88.86, "gamma": 101.46}, "sites": [["C", "2i", 0.0343, 0.322, 0.0498], ["C", "2i", 0.068, 0.7964, 0.1007], ["C", "2i", 0.2309, 0.3958, 0.026], ["C", "2i", 0.2351, 0.3475, 0.5112], ["C", "2i", 0.2652, 0.9008, 0.4768], ["C", "2i", 0.2574, 0.6306, 0.5049], ["C", "2i", 0.2822, 0.1265, 0.8454], ["C", "2i", 0.2861, 0.5314, 0.5847], ["C", "2i", 0.2992, 0.8024, 0.5703], ["C", "2i", 0.367, 0.6092, 0.7344], ["C", "2i", 0.3722, 0.8771, 0.7238], ["C", "2i", 0.4106, 0.7794, 0.8026], ["H", "2i", 0.0392, 0.5779, 0.8954], ["H", "2i", 0.0399, 0.2588, 0.1301], ["H", "2i", 0.075, 0.735, 0.1815], ["H", "2i", 0.103, 0.3076, 0.4416], ["H", "2i", 0.1147, 0.8965, 0.4626], ["H", "2i", 0.2123, 0.8487, 0.0842], ["H", "2i", 0.1998, 0.573, 0.3865], ["H", "2i", 0.2193, 0.2912, 0.5981], ["H", "2i", 0.3183, 0.852, 0.3625], ["H", "2i", 0.3344, 1.0297, 0.5303], ["H", "2i", 0.3437, 0.2984, 0.4361], ["H", "2i", 0.3958, 0.5353, 0.798], ["H", "2i", 0.4697, 0.3489, 0.9159], ["H", "2i", 0.4709, 0.8397, 0.9198], ["O", "2i", 0.3021, 0.5418, 0.0963], ["N", "2i", 0.3309, 0.2963, 0.9224], ["N", "2i", 0.4159, 0.049, 0.8022], ["S", "2i", 0.0431, 0.0296, 0.8115]], "relaxed_in": "r²SCAN+rVV10", "starting_structure": "a measured one from the Crystallography Open Database"}, "values": {"electron_mass_mₑ": 11, "electron_masses_by_direction_mₑ": {"at 18° from [110]": 7.1, "at 19° from [1−1−1]": 13, "at 10° from [101]": 19}, "electron_density_of_states_mass_mₑ": 8.7, "effective_density_of_conduction_states_at_300_K_per_cm3": 6.4e+20, "conduction_bottom_at": "near k = (0.42, −0.39, 0)", "distance_to_the_next_conduction_band_eV": 0.02, "hole_mass_mₑ": 9.4, "hole_masses_by_direction_mₑ": {"at 18° from b": 4.2, "at 12° from [10−1]": 20, "at 27° from [111]": 32}, "hole_density_of_states_mass_mₑ": 9.2, "effective_density_of_valence_states_at_300_K_per_cm3": 7e+20, "valence_top_at": "near k = (0.35, 0.09, −0.14)", "distance_to_the_next_valence_band_eV": 0.14}, "ground_state": {"method": "r²SCAN+rVV10", "program": "dft", "energy_above_hull_meV_per_atom": 157, "magnetic_order": "none"}, "notes_on_the_results": {"notes": ["The remaining notes are on the crystal's structure and ground state.", "Its volume ends 8% smaller and its cell's c ends 7% shorter than in the measured structure from which it began. The calculation leaves out thermal and zero-point expansion."], "on_the_method": {"known_error": "We have no test on crystals of molecules or on bands as narrow as its electrons' and holes', whose masses depend strongly on the functional, and whose real carriers often hop as small polarons."}}, "run_times": {"this_property": ["r²SCAN+rVV10 single point with band energies, 6 runs (60 atoms, 24 k-points): from 13 s (bands at 20 k-points) to 53 s (bands at 320 k-points) on 16 vCPUs, summing to 2.8 min.", "BoltzTraP2, band interpolation and Boltzmann transport (60 atoms, 4 bands, 330 irreducible k-points): 3 s on 4 vCPUs (AMD EPYC).", "Together these used 45 vCPU-minutes."]}}